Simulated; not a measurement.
{"formula": "C29H32N4O4", "space_group": "I-4", "property": "electric field gradients and quadrupole couplings", "method": {"name": "r²SCAN+rVV10", "program": "dft", "known_error": "In our tests on 74 crystals, 83 quadrupole couplings of various elements lay typically 10% from the measured ones, and within 25% four times in five, though small ones can be far off."}, "notes": ["The gradients are for atoms at rest. Vzz is the tensor's principal value of largest size. A coupling is the size of eQVzz/h, for the isotope's tabulated quadrupole moment Q (Stone, IAEA, INDC(NDS)-0833, 2021). A site's number counts its element's sites in the structure's order.", "Our tests had no ²H, and no ¹⁴N in a molecule. Where water or a CH₃, NH₃ or NH₄ group turns, a measured coupling is an average, and can be far smaller.", "The remaining notes are on the crystal's structure and ground state.", "In a crystal of molecules, the gap in r²SCAN+rVV10 was typically 35 to 45% narrower than by G₀W₀ in our tests."], "caution": "Some of these results are doubtful; see the notes after them.", "values": {"sites": {"C1": {"Vzz_1e21_V_per_m2": -0.28, "asymmetry": 0.0}, "C2": {"Vzz_1e21_V_per_m2": 4.07, "asymmetry": 0.23}, "C3": {"Vzz_1e21_V_per_m2": 2.03, "asymmetry": 0.08}, "C4": {"Vzz_1e21_V_per_m2": 1.64, "asymmetry": 0.35}, "C5": {"Vzz_1e21_V_per_m2": -3.19, "asymmetry": 0.51}, "C6": {"Vzz_1e21_V_per_m2": -2.6, "asymmetry": 0.69}, "C7": {"Vzz_1e21_V_per_m2": 2.43, "asymmetry": 0.17}, "C8": {"Vzz_1e21_V_per_m2": 2.13, "asymmetry": 0.23}, "H1": {"Vzz_1e21_V_per_m2": 2.61, "asymmetry": 0.05, "isotope": "2H", "quadrupole_coupling_size_MHz": 0.181, "highest_NQR_line_MHz": 0.138}, "H2": {"Vzz_1e21_V_per_m2": 2.9, "asymmetry": 0.09, "isotope": "2H", "quadrupole_coupling_size_MHz": 0.2, "highest_NQR_line_MHz": 0.155}, "H3": {"Vzz_1e21_V_per_m2": 3.39, "asymmetry": 0.17, "isotope": "2H", "quadrupole_coupling_size_MHz": 0.234, "highest_NQR_line_MHz": 0.186}, "H4": {"Vzz_1e21_V_per_m2": 2.98, "asymmetry": 0.08, "isotope": "2H", "quadrupole_coupling_size_MHz": 0.206, "highest_NQR_line_MHz": 0.159}, "H5": {"Vzz_1e21_V_per_m2": 2.61, "asymmetry": 0.09, "isotope": "2H", "quadrupole_coupling_size_MHz": 0.18, "highest_NQR_line_MHz": 0.139}, "H6": {"Vzz_1e21_V_per_m2": 2.84, "asymmetry": 0.06, "isotope": "2H", "quadrupole_coupling_size_MHz": 0.196, "highest_NQR_line_MHz": 0.15}, "H7": {"Vzz_1e21_V_per_m2": 3.7, "asymmetry": 0.17, "isotope": "2H", "quadrupole_coupling_size_MHz": 0.256, "highest_NQR_line_MHz": 0.203}, "H8": {"Vzz_1e21_V_per_m2": 2.84, "asymmetry": 0.08, "isotope": "2H", "quadrupole_coupling_size_MHz": 0.196, "highest_NQR_line_MHz": 0.151}, "O": {"Vzz_1e21_V_per_m2": 17.7, "asymmetry": 0.85, "isotope": "17O", "quadrupole_coupling_size_MHz": 10.9, "highest_NQR_line_MHz": 2.96}, "N": {"Vzz_1e21_V_per_m2": -8.67, "asymmetry": 0.27, "Vzz_axis": "at 75° to the line to its nearest atom, an H", "isotope": "14N", "quadrupole_coupling_size_MHz": 4.29, "highest_NQR_line_MHz": 3.5}}}, "structure": {"cell": {"a": 12.533, "c": 8.123}, "sites": [["C", "2a", 0, 0, 0], ["C", "8g", -0.0023, 0.1012, 0.1045], ["C", "8g", 0.0539, 0.7242, 0.312], ["C", "8g", 0.0684, 0.649, 0.4364], ["C", "8g", 0.0994, 0.825, 0.3278], ["C", "8g", 0.1288, 0.6714, 0.577], ["C", "8g", 0.1601, 0.8484, 0.467], ["C", "8g", 0.1756, 0.7728, 0.5889], ["H", "8g", -0.0103, 0.1704, 0.0228], ["H", "8g", -0.005, 0.2963, 0.2067], ["H", "8g", 0.0211, 0.3751, 0.8175], ["H", "8g", 0.0301, 0.5719, 0.4249], ["H", "8g", 0.0719, 0.1086, 0.1747], ["H", "8g", 0.072, 0.1928, 0.5197], ["H", "8g", 0.1111, 0.2995, 0.7197], ["H", "8g", 0.2229, 0.7927, 0.6966], ["O", "8g", 0.0901, 0.9053, 0.2149], ["N", "8g", 0.0998, 0.3639, 0.7926]], "relaxed_in": "r²SCAN+rVV10", "starting_structure": "a measured one from the Crystallography Open Database"}, "ground_state": {"method": "r²SCAN+rVV10", "program": "dft", "energy_above_hull_meV_per_atom": 192, "magnetic_order": "none"}, "notes_on_the_results": {"notes": ["By Löwdin's projections, N's p orbital along the axis of Vzz holds 1.72 electrons, and the two across it 1.27 each on average. These counts move charge from anions to cations, so they compare only between sites with like neighbours, and to about 0.03 electron. In our tests such counts followed large changes of a gradient, but not always those of about 10%.", "Where the asymmetry is near 1, Vzz's sign and axis say little."]}, "run_times": {"this_property": ["r²SCAN+rVV10 single point with electric field gradients (69 atoms, 81 k-points): 27 s on 16 vCPUs (Intel Xeon).", "r²SCAN+rVV10 single point (69 atoms, 81 k-points): 38 s on 16 vCPUs (Intel Xeon).", "Together these used 17 vCPU-minutes."]}}